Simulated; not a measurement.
{"formula": "CrV2Te4", "space_group": "C2/m", "property": "magnetocrystalline anisotropy and orbital moments", "method": {"name": "r²SCAN with spin–orbit coupling, in the projected form, by second variation, summed by tetrahedra, without the spins' canting", "program": "dft", "known_error": "On 20 ferromagnetic metals in our tests, given their measured structures and orders, it had the measured easy direction for 16 and the anisotropy constant within a factor of two for 10, but another order can reverse its sign. r²SCAN has no unique form for spins that can tilt. On 60 random magnets with small cells, in the DFT code but with smearing, older PAW data and coarser k-meshes, the spin–orbit part in its multicollinear form, which we trust less, differed from the projected form's by a median of 21%, and had the other sign for 6."}, "notes": ["These values belong to the calculated collinear order, which may well not be the real one, and another order would have others.", "The anisotropy field is 2K/M, the magnetic hardness is √(K/μ₀M²), and the bound on the energy product is for a coercivity as large as that field.", "The anisotropy is for 0 K, and includes the dipolar energy. We haven't tested the orbital moments against measurements.", "An element's sites are numbered as they come in the structure.", "The remaining notes are on the crystal's structure and ground state.", "r²SCAN can give a metal moments that are too large, or that the real one lacks, and can choose the wrong order."], "values": {"anisotropy_constant_MJ_per_m3": 1.79, "anisotropy_energy_meV_per_magnetic_atom": 0.64, "easy_axis": "[−0.24 0 1]", "hard_axis": "[0.62 0 1]", "direction_is_clear_of_the_k_point_error": true, "anisotropy_field_T": 8.3, "magnetic_hardness_parameter": 2.77, "bound_on_the_energy_product_kJ_per_m3": 58, "spin_magnetisation_T": 0.54, "orbital_moments_μB": {"spins along [−0.24 0 1]": {"Cr": 0.032, "V": -0.013, "Te1": 0.021, "Te2": 0.024}, "spins along b": {"Cr": 0.023, "V": -0.022, "Te1": 0.022, "Te2": 0.021}}}, "structure": {"cell": {"a": 14.237, "b": 3.964, "c": 6.804, "beta": 116.13}, "sites": [["Cr", "2a", 0, 0, 0], ["V", "4i", 0.2592, 0, 0.3004], ["Te", "4i", 0.1125, 0, 0.4522], ["Te", "4i", 0.3618, 0, 0.0187]], "relaxed_in": "r²SCAN", "starting_structure": "a calculated one from the Materials Project"}, "ground_state": {"method": "r²SCAN", "program": "dft", "energy_above_hull_meV_per_atom": 18, "magnetic_order": "ferromagnetic"}, "notes_on_the_results": {"notes": ["Spin–orbit coupling is added to the collinear state by second variation. In r²SCAN the spin moments within atomic spheres are Cr 3.51, V 2.23, Te1 −0.17, Te2 −0.17 μB. The magnetic atoms are taken to be those of Cr and V.", "The easiest direction is [−0.24 0 1]. Spins along b cost 0.64 meV per magnetic atom more, and along [0.62 0 1], the hardest, 0.94. The barrier between the first two is K = 1.79 MJ/m³, to within about 0.05 from the k-points and how they are summed.", "In meV per magnetic atom, the energy along b less that along [−0.24 0 1] is made of +0.64 from spin–orbit coupling in second variation with smearing, +0.01 from removing the smearing and −0.01 from the dipolar fields between the atoms (without a sample's shape). Half the change in each element's spin–orbit energy is Cr −0.01, V +0.01, Te +0.56. That splits what two elements cause together equally between them, and would add up to the first part if second order were exact.", "Orbital moments are means over a site's atoms, projected on orthogonalised (Löwdin) atomic orbitals, in second variation, and positive where parallel to the atom's spin.", "The dipolar part is summed over the spin density of the run without spin–orbit coupling. It leaves out each atom's field on itself, taking an atom to be all the points that lie nearest to it.", "In its projected form, r²SCAN sees the spin density only along the direction that is being tested, so a tilt of the spins away from that direction has no exchange field. Symmetry lets the spins cant when they lie along some of these directions. The projected form leaves out the energy of that canting, which can exceed the whole anisotropy, and reverse its sign.", "The finest k-mesh has 1,920 points. The directions' energies are summed on it by tetrahedra, which have no smearing but converge more slowly with the k-mesh. The density, the spin and orbital moments and the elements' shares have a Gaussian smearing of 0.1 eV. The PAW data and the cutoff, of 528 eV, are the defaults of the DFT code.", "The remaining notes are on the crystal's structure and ground state.", "Another structure of this formula, one from the Materials Project in space group Cm, lies 16 meV per atom below the crystal."]}, "run_times": {"this_property": ["r²SCAN single point (7 atoms, 240 k-points, spin-polarised): 64 s on 4 vCPUs (Intel Xeon).", "NumPy and SciPy, dipolar sum over the spin density: 7 s on 4 vCPUs (Intel Xeon).", "r²SCAN single point with force-theorem magnetic anisotropy, continued from the converged state (7 atoms, 240 k-points, 1,920-point k-mesh for the non-self-consistent bands, spin-polarised): 9.6 min on 4 vCPUs (Intel Xeon).", "Together these used 43 vCPU-minutes."]}}